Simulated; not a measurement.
{"formula": "CoRhIr4", "space_group": "Cmc2_1", "property": "relaxed structure and formation energy", "method": {"name": "r²SCAN", "program": "dft", "known_error": "On magnetic metals in our tests, it missed measured formation enthalpies by 0.08 eV per atom and volumes by 2% on average. Its competing phases and elements may have used any of our builds. Put on one zero, their energies agreed within 0.13 meV per atom in nine of ten, but about one magnetic run in fifty ended in another state."}, "notes": ["A learned potential took the relaxation's first steps, and DFT finished it. No distortion of lower symmetry was looked for, except any that an order of spins or orbitals brings, so the crystal may be unstable against one.", "The values with spin–orbit coupling rest on a further run, with no atom moved and the spins started along c. All the others leave it out.", "The hull is built from a list of measured and predicted phases of these elements, in the same method. Most of those were relaxed by a learned potential and then loosely by DFT, which in a few left the potential's cell as it was.", "In our tests the cohesive energies of 22 transition metals missed by 0.4 eV per atom on average, and a compound carries its elements' errors in proportion.", "The states at the Fermi level are averaged over about 0.1 eV.", "A label such as Ir1 counts that element's sites, in the structure's order.", "The formation energy is relative to ferromagnetic fcc Co (lower in r²SCAN than its usual form), fcc Rh and fcc Ir.", "Our list of phases has no other structure of this formula, so none was compared.", "r²SCAN puts the magnetic metals Cr, Fe and Co too low in energy beside many of their compounds, so one that has been made can seem unstable, most of all where that element is among its competing phases. In our tests, the formation energies of CoSb, Co₂P, Zr₂Co, HfCo₂, FeGe, FeSi and Cr₃Si lay about 0.1 to 0.2 eV per atom above measured ones, but those of Pt's alloys with Cr or Fe (CrPt₃, FePt, FePt₃ and Fe₃Pt) lay about as far below.", "r²SCAN can give a metal moments that are too large, or that the real one lacks, and can choose the wrong order."], "structure": {"cell": {"a": 2.696, "b": 13.957, "c": 8.749}, "sites": [["Co", "4a", 0, 0.1688, 0], ["Rh", "4a", 0, 0.2782, 0.2493], ["Ir", "4a", 0, 0.0558, 0.7503], ["Ir", "4a", 0, 0.1671, 0.497], ["Ir", "4a", 0, 0.3871, 0.7475], ["Ir", "4a", 0, 0.4953, 0.5002]], "relaxed_in": "r²SCAN", "before_relaxation": {"source": "a calculated one from the Alexandria database", "space_group": "Cmc2_1", "cell": {"a": 2.722, "b": 14.029, "c": 8.8}, "sites": [["Co", "4a", 0, 0.1683, 0], ["Rh", "4a", 0, 0.2788, 0.2502], ["Ir", "4a", 0, 0.0558, 0.7501], ["Ir", "4a", 0, 0.1674, 0.497], ["Ir", "4a", 0, 0.3869, 0.7462], ["Ir", "4a", 0, 0.4959, 0.4994]]}}, "values": {"formation_energy_eV_per_atom": 0.03, "energy_above_hull_meV_per_atom": 46, "cohesive_energy_eV_per_atom": 6.41, "band_gap_eV": 0.0, "states_at_fermi_level_per_eV_per_atom": 0.95, "unenhanced_sommerfeld_coefficient_mJ_per_K2_per_mol_of_atoms": 2.25, "density_g_per_cm3": 18.78, "volume_Å3_per_atom": 13.72, "magnetic_order": "antiferromagnetic", "kind_of_order_is_decided_in_this_method": true, "net_moment_μB_per_formula_unit": 0.0, "formation_energy_with_spin_orbit_eV_per_atom": 0.022, "band_gap_with_spin_orbit_eV": 0.0, "states_at_fermi_level_with_spin_orbit_per_eV_per_atom": 0.95, "dimensions_of_bonding": 3, "is_polar": true, "nearest_neighbours_Å": {"Ir–Ir": 2.64, "Co–Ir": 2.66, "Co–Rh": 2.66}, "neighbours": {"Co": "7 Ir (4 at 2.66, 2 at 2.67 and 1 at 2.69 Å), 3 Rh (1 at 2.66 and 2 at 2.68 Å) and 2 Co at 2.70 Å [cuboctahedron]", "Rh": "3 Co (1 at 2.66 and 2 at 2.68 Å), 7 Ir at 2.66 to 2.70 Å and 2 Rh at 2.70 Å [anticuboctahedron]", "Ir1": "9 Ir (2 at 2.67, 2 at 2.70 and 5 at 2.71 Å), 2 Rh at 2.68 Å and 1 Co at 2.69 Å [anticuboctahedron]", "Ir2": "2 Co at 2.66 Å, 3 Rh (1 at 2.66 and 2 at 2.70 Å) and 7 Ir at 2.67 to 2.75 Å [cuboctahedron]", "Ir3": "8 Ir at 2.64 to 2.75 Å, 2 Co at 2.67 Å and 2 Rh at 2.67 Å [anticuboctahedron]", "Ir4": "10 Ir at 2.64 to 2.75 Å and 2 Co at 2.66 Å [cuboctahedron]"}, "lowest_mixture_of_other_formulas": [{"formula": "RhIr8", "space_group": "I4/mmm", "share_of_atoms": 0.5, "formation_energy_eV_per_atom": -0.012, "structure_is_from": "Alexandria"}, {"formula": "RhIr2", "space_group": "Immm", "share_of_atoms": 0.333, "formation_energy_eV_per_atom": -0.027, "structure_is_from": "Alexandria"}, {"formula": "Co", "share_of_atoms": 0.167}], "energy_above_that_mixture_meV_per_atom": 46}, "run_times": {"relaxation_and_ground_state": ["The learned potential PET-OMat, first guess at the structure, which DFT may not use (12 atoms): 8 s on 4 vCPUs (AMD EPYC).", "r²SCAN single point, 2 runs (12 atoms): 40 s (270 k-points, light settings) and 53 s (81 k-points, spin-polarised) on 4 vCPUs (Intel Xeon).", "r²SCAN single point, 17 runs (spin-polarised): from 13 s (12 atoms, 400 k-points, light settings) to 11 min (48 atoms, 100 k-points, light settings) on 16 vCPUs, summing to 38 min.", "r²SCAN relaxation, 3 runs (spin-polarised): from 62 s (24 atoms, 135 k-points, 4 steps) to 2.4 min (24 atoms, 324 k-points, 4 steps) on 16 vCPUs (Intel Xeon), summing to 4.5 min.", "r²SCAN single point with band energies (24 atoms, 324 k-points, bands at 203 k-points, spin-polarised): 4.9 min on 16 vCPUs (Intel Xeon).", "r²SCAN single point with density of states (24 atoms, 90 k-points, 720-point k-mesh for the density of states, spin-polarised): 3.5 min on 16 vCPUs (Intel Xeon).", "r²SCAN+SOC single point with density of states (24 atoms, 90 k-points, 720-point k-mesh for the density of states): 7.9 min on 16 vCPUs (Intel Xeon).", "Together these used 16 vCPU-hours."]}}